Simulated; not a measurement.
{"step": "CuCl* + H* → Cu* + HCl*", "face": "η₂-CuAl(001)", "about": "Part of a network of reactions for the thermal atomic layer deposition of CuAl on itself. The slab was cut from the crystal at rev-vdW-DF2's lattice (a = 12.064, b = 4.085, c = 6.914 Å), and is 11.3 Å thick, with its lowest 70% of atoms held and Al and Cu outermost. That cell is monoclinic, with β = 124.9°. In rev-vdW-DF2 it had the lowest surface energy of 43 endings of 6 low-index faces that aren't polar, each in its smallest cell, at chemical potentials midway between those of the film's equilibria with its two neighbouring solids. In rev-vdW-DF2's tests of this slab with Cl, CO and an adatom, a finer k-mesh than the energies' moved an energy of adsorption by up to 0.02 eV (1.6%), a wider cell (where the site was the same) by 0.01 eV (1.1%), and more held layers by 0.05 eV (3.6%), where the percentages are of those energies' mean size. The film is taken to be this form of the crystal, though it may grow in another, or be amorphous.", "method": "Plane-wave PAW DFT in our DFT code. rev-vdW-DF2 made the structures and vibrations, from starts that learned potentials proposed, and r²SCAN+rVV10, optB88-vdW and RPBE are single points on those structures. optB88-vdW is close kin to rev-vdW-DF2, so their agreement shows little, and RPBE has no dispersion, so it binds large fragments too weakly. A star marks what is adsorbed. Each fragment is alone in its cell on a clean face, where a film that grows is crowded and rough. Energies are electronic, with no zero-point energy unless they say so. The slab is Al60Cu55, with its lowest 80 atoms held, in a cell of 1.23 nm² by 27.5 Å, with a dipole correction. Its k-mesh is 2×2 shifted for structures and 3×3 shifted for energies, which are extrapolated from a Gaussian smearing of 0.2 eV. Each energy had a search for lower electronic states. rev-vdW-DF2's also tested for a magnet, and the other methods have spin only where it found one. Wavenumbers are with the slab held still, so by the reduced mass the stretch of a bond to one of its atoms is too low, by up to about half where that atom is much the lighter. Reactants and products are each at their lowest found, and apart, from runs that aren't among those timed here. For a metal complex that any cycle doses, a whole silane, H2, O2, O3 and N2O, that is only among the forms in which it lands from the gas. Atoms count as bonded within 1.22 times the sum of their covalent radii plus 0.1 Å, and hollows of different stacking aren't told apart.", "search": "The learned potential PET-MAD began 18 scans and 40 guesses with the bonds half made, and refined the lowest. Another learned potential climbed from 32 copies of the lowest tops. DFT tried 2 of the lowest paths, and a lower one may exist. Moves between sites and conformers are taken to be faster than the step. One calculator jumped between all these structures, which is the likely cause of any warning on its trajectory's energy.", "known_errors": ["Against 15 barriers of small molecules on Ru, Rh, Ir and NiAl, derived from measurements (three are those of functionals that match molecular beams, one of them RPBE), the mean absolute error was 0.41 eV (46% of the mean size) in rev-vdW-DF2, 0.50 (55%) in r²SCAN+rVV10, 0.35 (39%) in optB88-vdW and 0.16 (18%) in RPBE. On average rev-vdW-DF2 put the 7 from the gas 0.56 eV (77%) too low, the 5 splittings on the surface 0.29 eV (31%) too low and the 3 recombinations 0.28 eV (22%) too high. In rev-vdW-DF2, 29 differences between them of over 0.2 eV (0.87 on average) were 58% off, and 86% had the right sign. So rev-vdW-DF2 missed our pass mark (0.2 eV and 25%, with differences under 50% off and 85% right in sign). RPBE met it. Trends between faces are barely tested. No measured case had a halogen, a precursor or a large ligand, or was on Mo or a silicide.", "In all 26 whole reactions that were checked against tabulated enthalpies (of metal halides, carbonyls and RuO₄), all four methods put the way from the gaseous precursor to the film too far uphill, by a mean 1.6 to 1.9 eV a molecule (47% to 57% of the mean size). Their spread doesn't show this error, and how it's shared among the steps is unknown.", "A random 162 steps were searched again on PET-MAD alone, about three times as hard and from another seed. In rev-vdW-DF2 its top was over 0.1 eV lower (about 14% of a typical barrier) in 24, and that much higher in 11. Only 10 of the lower ones were converged saddles that lead to the products, and those were at most 0.5 eV lower.", "As a test of the program alone, VASP made r²SCAN+rVV10 single points on the same structures for 1099 steps of smaller fragments without spin. Its barriers differed from our DFT code's by a mean 0.004 eV (0.6% of their mean size), and by at most 0.03."], "outcome": "On the lowest proposed path DFT couldn't converge this step's saddle, so the barrier is only an estimate, which may be too high or too low. The top is no stationary point: DFT relaxed it with its reacting coordinates held where PET-MAD's path was highest, and with springs on any other bond within the adsorbate that was about to part. ", "reaction_energy_eV": {"rev-vdW-DF2": 1.87, "r²SCAN+rVV10": 2.1, "optB88-vdW": 1.96, "RPBE": 1.82, "range": "0.28 eV, 14% of their mean size (0.23 eV without RPBE)", "signs": "agree"}, "in_rev-vdW-DF2": {"apart": {"CuCl*": "Cu to 3 Al and 2 Cu; Cl to 1 Al", "H*": "H to 1 Al", "Cu*": "Cu to 3 Al and 2 Cu", "HCl*": "Cl to 1 Al"}, "at_the_top": {"bonds_to_the_slab_Å": {"Cu1–Al(s)": [2.45, 2.45, 2.66], "Cu1–Cu(s)": [2.47, 2.56]}, "own_bonds_Å": {"Cu1–Cl2": 2.38, "Cu1–H3": 1.8, "Cl2–H3": 1.46}, "bader_charge_e": -0.74, "bader_charges_e": {"Cu1": -0.49, "Cl2": -0.37, "H3": 0.13}, "work_function_eV": {"clean": 4.09, "with_it": 4.46}, "d_band_centre_of_the_bonded_atoms_when_clean_eV": -3.59, "largest_move_of_a_slab_atom_Å": 0.25, "wavenumbers_cm-1": "245i 20 50 89 134 152 324 421 1224", "structure_Å": "Cu1 0.00 0.00 1.23; Cl2 0.67 0.06 3.52; H3 1.11 -0.79 2.41; Cu(s) -0.01 -0.03 -1.24; Al(s) 1.18 2.02 -0.03; Cu(s) -1.13 -1.92 -0.04; Al(s) 1.43 -1.72 0.24; Al(s) -2.17 0.41 0.17"}}, "notes": ["In r²SCAN+rVV10, RPBE the top lies below the reactants or the products, so the barrier is only the rise to the higher of those."], "run_times": ["a search for a fragment's poses with the learned potential PET-MAD (117 atoms): 440 s on 16 vCPUs (Intel Xeon).", "a search for a step's saddles with the learned potential PET-MAD (118 atoms): 2,210 s on 16 vCPUs (Intel Xeon).", "rev-vdW-DF2 search for a saddle and its ends in our DFT code, with the learned potential PET-MAD choosing the steps (118 atoms): 2,029 s on 16 vCPUs (Intel Xeon).", "rev-vdW-DF2 relaxation of a slab in our DFT code (115 atoms): 109 s on 16 vCPUs (Intel Xeon).", "rev-vdW-DF2 single point on a slab in our DFT code, with a search for lower electronic states, 3 runs (115 to 118 atoms): 61 to 1,529 s each on 16 vCPUs (Intel Xeon).", "r²SCAN+rVV10 single point on a slab in our DFT code, with a search for lower electronic states, 2 runs (115 to 118 atoms): 171 to 243 s each on 16 vCPUs (AMD EPYC).", "optB88-vdW single point on a slab in our DFT code, with a search for lower electronic states, 2 runs (115 to 118 atoms): 73 to 266 s each on 16 vCPUs (AMD EPYC, Intel Xeon).", "RPBE single point on a slab in our DFT code, with a search for lower electronic states, 2 runs (115 to 118 atoms): 43 to 50 s each on 16 vCPUs (AMD EPYC).", "searches for saddles and their ends with a learned potential, and not DFT (118 atoms): 29 s on one shared H100.", "rev-vdW-DF2 force constants of an adsorbate by finite differences in our DFT code (118 atoms): 323 s on 16 vCPUs (AMD EPYC)."]}